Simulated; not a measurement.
{"formula": "BaPt3GeSi", "space_group": "Cmcm", "property": "plasma frequency and Fermi velocity", "method": {"name": "r²SCAN", "program": "The DFT code and BoltzTraP2 26.3.1", "known_error": "In our tests on 28 metals, its plasma frequencies missed the measured ones by 13% in the median and were mostly too high, most of all in the magnets Fe and FeSn, at 1.7 and 2.6 times the measured."}, "notes": ["BoltzTraP2 interpolated the bands from 348 irreducible k-points. The sums over the Fermi surface are at 300 K, without spin–orbit coupling. The plasma frequency is Drude's, unscreened. All electrons are taken to have one mean free path λ, which isn't calculated. Correlations that make electrons heavier are left out."], "structure": {"cell": {"a": 6.679, "b": 13.245, "c": 6.041}, "sites": [["Ba", "4c", 0, 0.2455, 0.25], ["Pt", "4c", 0, 0.7409, 0.25], ["Pt", "8e", 0.2194, 0, 0], ["Ge", "4c", 0, 0.5569, 0.25], ["Si", "4c", 0, 0.9155, 0.25]], "relaxed_in": "r²SCAN", "starting_structure": "a calculated one from the Alexandria database"}, "values": {"plasma_frequency_eV": 3.8, "rms_fermi_velocity_1e5_m_per_s": 5.62, "resistivity_times_mean_free_path_1e-16_ohm_m2": 20.8, "lowest_plasma_frequency_eV": 2.74, "highest_plasma_frequency_eV": 4.25, "resistivity_times_mean_free_path_along_best_axis_1e-16_ohm_m2": 15.2, "resistivity_times_mean_free_path_along_worst_axis_1e-16_ohm_m2": 31.2}, "ground_state": {"method": "r²SCAN", "program": "dft", "energy_above_hull_meV_per_atom": 78, "magnetic_order": "none"}, "notes_on_the_results": {"notes": ["The plasma frequency is 4.25 eV along c, 4.21 along a and 2.74 along b, with a root mean square of 3.80. On their own k-mesh, these sums have 0.39 states per eV and atom at the Fermi level.", "The resistivity times λ is 15.2 × 10⁻¹⁶ Ω m² along c, 21.5 along a and 31.2 along b, with a harmonic mean of 20.8."]}, "run_times": {"this_property": ["r²SCAN single point with band energies, 5 runs (12 atoms, 200 k-points): from 9 s (bands at 60 k-points) to 36 s (bands at 320 k-points) on 16 vCPUs, summing to 92 s.", "BoltzTraP2, band interpolation and Boltzmann transport, 3 runs (12 atoms, 5 bands): from 5 s (60 irreducible k-points) to 6 s (348 irreducible k-points) on 4 vCPUs (Intel Xeon), summing to 17 s.", "Together these used 26 vCPU-minutes."]}}